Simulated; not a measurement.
{"what": "The least recoil energy that knocks GeF off a surface, as in sputtering and in the ion step of plasma atomic layer etching", "surface": "fluorinated rutile GeO₂(110), with 5.6 terminal F and 5.6 bridging F per nm²", "kick": "It's given to the group GeF, led by its Ge, with ligands that it shared with its neighbours, along the outward normal. All its atoms get the same velocity, whereas a real collision usually hits one. Of a recoil of the Ge alone, only 79% would be the motion of the group as a whole, so its threshold could be quite different.", "series": "Other records change the material, its ending, the modifier, its coverage, the kicked atoms or the angle.", "method": "Born–Oppenheimer molecular dynamics in plane-wave PAW DFT, with r²SCAN in VASP, a cutoff of 400 eV and no dipole correction. It has Γ alone, Gaussian smearing of 0.08 eV, whose free energy it follows, and the PAW files F, Ge and O.", "search": "The kicked atoms are given one common velocity, and the rest start still, at 0 K. Velocity Verlet moves them on VASP's forces, with no thermostat and a time step that keeps each move under about 0.1 Å. As bonds stretch, the electrons are solved again from spin-polarised starts, and a lower state is taken. A trial near the threshold then goes back to about where that state became the lower. The energy that it still gains is added to the outward motion of the kicked atoms and their ligands. A trial ends once the leading atom has turned back, or has come clear, with whatever it carries, by 2.5 Å more than the covalent radii's sum and at least 4 Å, or by 0.8 Å less once it's over the whole slab and pulled by under 0.2 eV/Å. One that does neither in 1.6 ps or 700 steps, or that nears the slab's next image, counts as not leaving. One that is clear counts as leaving if it has energy to spare. That is its kinetic energy along the normal, less the binding that remains and the numerical drift of the total energy, of which a hot molecule, or one with atoms that weren't kicked, is charged only its rise's share. The binding comes from the slab and the fragment calculated apart, each neutral and as it stands. Kicks are tried until one that takes it off and one that doesn't lie within 6%. That assumes that a stronger kick never does less, which can fail where the atom runs into others or can take them with it. Where that seemed likely, a weaker kick was tried too.", "limits": "This is one site and one direction, and counts only the first flight. What leaves is taken to be neutral, and the electrons stay in their lowest state that was found. Their total spin is free to change, which a real flight may be too quick for, and would then cost more. There are no vibrations, which would spread the threshold, and no spin–orbit coupling, which would lower it for a heavy open-shell atom. It isn't the ion energy at which sputtering begins, since an ion passes on only part of its energy, and that has to be turned outwards.", "check_against_measurements": "Three thresholds in r²SCAN were checked against electron-beam damage. A threshold's largest part is the energy to free an atom, which was checked by 24 elements' cohesive energies, without zero-point or spin–orbit terms. In r²SCAN those are a mean of 0.36 eV (6%) off, and the differences between elements 0.51 eV (25%), of which 94% have the right sign. The three thresholds meet the marks that were set beforehand, and those differences miss theirs, of 20%. Neither check has a surface of this sort, so it's unchecked.", "slab": "F₂₄Ge₄₈O₈₄, over 107 Å². The slab was cut from the bulk crystal, with 4 trilayers, of which the lowest 2 are held. Some of the top layer's O were each exchanged for two F, at places that were sought with the learned potential PET-MAD and ranked in r²SCAN+rVV10. Its back has the same ending, which is held too. Binding on this face changes with the number of layers. On the bare slab, split water is bound about 0.1 eV (7%) more weakly than with five or six. Its lattice is r²SCAN+rVV10's, from our DFT code. Its free atoms were relaxed in r²SCAN in VASP, to a largest force of 0.03 eV/Å.", "threshold_in_r²SCAN": {"eV": 17.6, "between_eV": [17.19, 18.0], "found": "as the middle of those two kicks, to within 2.3%", "the_Ge_leaves_just_above_it_as": "GeF₂"}, "the_kicked_atoms": {"about": "In r²SCAN, before the kick. Bonds are judged by distance, up to 1.25 times the covalent radii's sum, but none is counted between a compound's cations, and only one for an H on a non-metal. Bader's charges scatter by about 0.1 e between like atoms.", "kicked_mass_Da": 91.6, "depth_of_the_Ge_under_the_highest_atom_Å": 1.96, "bonds_to_the_rest_Å": {"Ge–O": [1.85, 1.85, 1.86, 1.87], "Ge–F": [1.92], "F–Ge": [1.92]}, "bonds_within_the_group_Å": {"Ge–F": [1.92]}, "in_the_way": "Going straight, a kicked Ge would pass 1.43 Å from F 146. They're 1.92 Å apart at rest, and their covalent radii sum to 1.77. That atom is carried off too.", "Bader_charges_e": {"the_kicked_Ge": 2.46, "the_whole_group": 1.8, "mean_of_the_atoms_that_hold_it": {"F": -0.66, "Ge": 2.46, "O": -1.2}}, "the_slab's_gap_on_these_k_points_eV": 2.69}, "frozen_removal_energy": {"about": "The energy to take the kicked atoms far away with every atom frozen, theirs and the slab's, as single points on the r²SCAN structure. The slab and the free atoms are each neutral, and each the lowest that a few starting spins led to. The other methods start from r²SCAN's electronic states, and only rVV10 has long-range dispersion. Nothing relaxes, so it's more than a desorption energy.", "eV": {"r²SCAN": 13.25, "r²SCAN+rVV10": 13.6, "PBEsol": 12.77, "RPBE": 10.51, "HSE06": 13.38}, "the_methods": "agree that it costs energy", "spread_eV": 3.09, "spread_%_of_r²SCAN's": 23.3, "moments_in_r²SCAN_μB": {"free GeF": 1, "the slab that is left": 3.0}}, "trials_in_r²SCAN": [{"kick_eV": 15.68, "outcome": "the Ge turned back", "after_fs": 132, "steps_calculated": 56, "highest_rise_of_the_group's_centre_Å": 2.75, "drift_of_the_total_energy_%_of_the_kick": 1.3}, {"kick_eV": 17.19, "outcome": "the Ge turned back", "after_fs": 129, "steps_calculated": 57, "highest_rise_of_the_group's_centre_Å": 2.95, "drift_of_the_total_energy_%_of_the_kick": 1.3}, {"kick_eV": 18.0, "outcome": "GeF₂ leaves", "after_fs": 110, "steps_calculated": 54, "highest_rise_of_the_group's_centre_Å": 3.69, "kinetic_energy_along_the_normal_eV": 2.47, "binding_that_remains_eV": 0.21, "spare_eV": 2.16, "gained_by_changes_of_spin_state_eV": 0.01, "drift_of_the_total_energy_%_of_the_kick": 0.8}, {"kick_eV": 18.85, "outcome": "GeF₂ leaves", "after_fs": 101, "steps_calculated": 57, "highest_rise_of_the_group's_centre_Å": 3.96, "kinetic_energy_along_the_normal_eV": 4.62, "binding_that_remains_eV": 0.29, "spare_eV": 4.21, "gained_by_changes_of_spin_state_eV": 0.03, "drift_of_the_total_energy_%_of_the_kick": 0.8}], "the_slowest_flight_that_left": {"about": "In r²SCAN, after the kick of 18.0 eV. The rise, the kinetic energy and the pull are along the normal, for the centre of mass of the kicked atoms with any ligands that hung on them, less any that have broken away. Their moment is that within the PAW spheres, which hold only part of it.", "columns": ["fs", "rise_Å", "kinetic_energy_eV", "the_cell's_potential_energy_eV", "pull_back_eV_per_Å", "moment_μB"], "rows": [[8.77, 0.53, 15.29, 2.47, 8.5, 0.0], [18.69, 1.04, 11.18, 4.49, 6.4, 0.0], [30.06, 1.56, 8.32, 7.34, 5.15, 0.0], [42.26, 2.03, 6.0, 9.45, 4.65, 0.0], [57.77, 2.53, 3.95, 10.76, 4.42, 0.02], [79.45, 3.06, 2.14, 12.46, 1.16, 0.02], [101.33, 3.51, 2.12, 12.14, -0.54, 0.16]], "hardest_pull_eV_per_Å": 8.77, "at_a_rise_of_Å": 0.61, "as_GeF₂_comes_clear": {"angle_from_the_normal_deg": 12, "kinetic_energy_of_its_sideways_motion_eV": 0.11, "kinetic_energy_of_its_rotation_and_vibration_eV": 0.85, "kinetic_energy_of_the_slab_eV": 2.7, "largest_move_of_an_atom_of_the_slab_Å": 0.41}}, "tests_of_the_method": {"The frozen removal energy in r²SCAN on a shifted 2×2 mesh": {"eV": 13.26, "difference_eV": 0.01, "difference_%": 0.1}}, "structure": {"about": "In Å, with atoms counted from 0.", "cell": [[10.619, 0.0, 0.0], [3.333, 10.083, 0.0], [0.0, 0.0, 27.0]], "symbols": ["F", "F", "F", "F", "F", "F", "F", "F", "F", "F", "F", "F", "Ge", "Ge", "Ge", "Ge", "Ge", "Ge", "O", "O", "O", "O", "O", "O", "O", "O", "O", "O", "O", "O", "Ge", "Ge", "Ge", "Ge", "Ge", "Ge", "O", "O", "O", "O", "O", "O", "O", "O", "O", "O", "O", "O", "Ge", "Ge", "Ge", "Ge", "Ge", "Ge", "O", "O", "O", "O", "O", "O", "O", "O", "O", "O", "O", "O", "Ge", "Ge", "Ge", "Ge", "Ge", "Ge", "O", "O", "O", "O", "O", "O", "O", "O", "O", "O", "O", "O", "Ge", "Ge", "Ge", "Ge", "Ge", "Ge", "O", "O", "O", "O", "O", "O", "O", "O", "O", "O", "O", "O", "Ge", "Ge", "Ge", "Ge", "Ge", "Ge", "O", "O", "O", "O", "O", "O", "O", "O", "O", "O", "O", "O", "Ge", "Ge", "Ge", "Ge", "Ge", "Ge", "O", "O", "O", "O", "O", "O", "O", "O", "O", "O", "O", "O", "Ge", "Ge", "Ge", "Ge", "Ge", "Ge", "F", "F", "F", "F", "F", "F", "F", "F", "F", "F", "F", "F"], "positions": [[6.977, 5.042, 2.0], [9.302, 6.722, 2.0], [0.0, 0.0, 2.0], [4.652, 3.361, 2.0], [11.627, 8.402, 2.0], [2.326, 1.68, 2.0], [5.155, 7.562, 2.662], [2.83, 5.882, 2.662], [11.123, 4.201, 2.662], [7.48, 9.243, 2.663], [8.798, 2.521, 2.663], [6.473, 0.841, 2.663], [6.977, 5.042, 3.717], [0.0, 0.0, 3.717], [4.651, 3.361, 3.717], [9.302, 6.722, 3.717], [11.627, 8.403, 3.717], [2.326, 1.681, 3.717], [5.082, 5.214, 3.83], [7.407, 6.895, 3.83], [2.756, 3.534, 3.83], [9.733, 8.575, 3.83], [8.725, 0.173, 3.83], [11.05, 1.854, 3.83], [2.903, 8.23, 3.83], [5.228, 9.91, 3.83], [11.196, 6.55, 3.83], [4.22, 1.508, 3.831], [8.871, 4.869, 3.831], [6.546, 3.189, 3.831], [3.992, 6.722, 3.933], [1.667, 5.042, 3.933], [6.318, 8.403, 3.934], [7.635, 1.681, 3.934], [5.31, 0.0, 3.934], [9.961, 3.361, 3.934], [2.83, 5.882, 5.081], [5.155, 7.562, 5.081], [7.48, 9.243, 5.081], [11.124, 4.201, 5.081], [6.473, 0.841, 5.081], [8.798, 2.521, 5.082], [2.326, 1.681, 5.687], [6.977, 5.042, 5.687], [9.302, 6.722, 5.687], [4.651, 3.361, 5.687], [11.628, 8.402, 5.687], [0.0, 0.0, 5.687], [2.83, 5.882, 7.008], [5.155, 7.562, 7.008], [7.481, 9.243, 7.008], [6.473, 0.84, 7.008], [8.798, 2.521, 7.009], [11.124, 4.201, 7.009], [3.287, 7.699, 6.958], [5.612, 9.379, 6.957], [6.93, 2.657, 6.957], [9.255, 4.338, 6.958], [11.58, 6.018, 6.958], [4.604, 0.977, 6.957], [10.666, 2.385, 6.957], [4.698, 5.746, 6.957], [8.341, 0.704, 6.957], [7.023, 7.426, 6.957], [9.349, 9.106, 6.957], [2.373, 4.065, 6.957], [5.814, 4.201, 6.884], [1.163, 0.84, 6.883], [12.79, 9.243, 6.883], [8.139, 5.882, 6.883], [3.488, 2.521, 6.883], [10.465, 7.562, 6.883], [6.976, 5.042, 8.112], [11.627, 8.403, 8.112], [0.0, 0.0, 8.112], [2.326, 1.681, 8.112], [4.651, 3.361, 8.112], [9.302, 6.722, 8.112], [5.156, 7.561, 8.9], [2.83, 5.881, 8.9], [8.799, 2.52, 8.9], [7.481, 9.242, 8.9], [6.473, 0.84, 8.9], [11.124, 4.2, 8.9], [5.311, 0.0, 10.136], [1.668, 5.041, 10.136], [6.318, 8.402, 10.136], [3.993, 6.721, 10.136], [7.636, 1.68, 10.136], [9.961, 3.36, 10.136], [9.759, 8.539, 10.056], [2.782, 3.498, 10.056], [11.076, 1.818, 10.056], [5.108, 5.179, 10.056], [8.751, 0.137, 10.056], [7.433, 6.859, 10.056], [11.172, 6.584, 10.054], [8.846, 4.903, 10.054], [4.195, 1.543, 10.054], [6.521, 3.223, 10.054], [2.878, 8.264, 10.054], [5.203, 9.945, 10.054], [4.651, 3.361, 10.004], [9.303, 6.722, 10.003], [6.977, 5.041, 10.004], [0.001, 0.0, 10.003], [11.628, 8.402, 10.003], [2.327, 1.68, 10.003], [5.156, 7.562, 11.345], [8.799, 2.521, 11.345], [7.481, 9.242, 11.345], [2.83, 5.882, 11.345], [6.473, 0.84, 11.345], [11.124, 4.201, 11.345], [6.979, 5.04, 11.945], [9.304, 6.721, 11.945], [4.653, 3.36, 11.945], [11.63, 8.401, 11.944], [3.336, 10.082, 11.944], [2.328, 1.679, 11.945], [5.816, 4.2, 13.108], [10.467, 7.561, 13.108], [8.141, 5.881, 13.108], [12.792, 9.242, 13.107], [3.491, 2.52, 13.108], [1.165, 0.84, 13.108], [9.232, 4.372, 13.218], [6.907, 2.691, 13.218], [11.558, 6.052, 13.218], [4.581, 1.011, 13.218], [3.264, 7.732, 13.218], [5.589, 9.413, 13.218], [4.725, 5.71, 13.216], [7.051, 7.39, 13.216], [9.376, 9.071, 13.216], [2.4, 4.029, 13.216], [8.368, 0.669, 13.216], [10.694, 2.349, 13.216], [2.832, 5.88, 13.328], [7.483, 9.241, 13.328], [6.475, 0.839, 13.328], [11.126, 4.2, 13.328], [5.157, 7.561, 13.328], [8.8, 2.519, 13.328], [6.979, 5.041, 14.384], [9.304, 6.722, 14.384], [4.654, 3.361, 14.384], [11.63, 8.402, 14.383], [3.336, 10.082, 14.383], [2.328, 1.68, 14.384], [2.837, 5.882, 15.067], [7.488, 9.242, 15.066], [6.48, 0.84, 15.067], [5.162, 7.562, 15.066], [11.131, 4.201, 15.066], [8.805, 2.521, 15.067]], "held_atoms": [0, 1, 2, 3, 4, 5, 6, 7, 8, 9, 10, 11, 12, 13, 14, 15, 16, 17, 18, 19, 20, 21, 22, 23, 24, 25, 26, 27, 28, 29, 30, 31, 32, 33, 34, 35, 36, 37, 38, 39, 40, 41, 42, 43, 44, 45, 46, 47, 48, 49, 50, 51, 52, 53, 54, 55, 56, 57, 58, 59, 60, 61, 62, 63, 64, 65, 66, 67, 68, 69, 70, 71, 72, 73, 74, 75, 76, 77], "kicked_atoms": [120, 144], "direction_of_the_kick": [0, 0, 1], "moves_of_over_0.2_Å_by_the_end_of_the_trial_at_18.0_eV": {"O 114": [-0.22, -0.15, 0.08], "Ge 120": [0.05, 0.01, 3.55], "Ge 122": [0.04, 0.03, -0.31], "Ge 124": [0.03, 0.02, -0.21], "O 126": [-0.02, 0.13, 0.19], "O 127": [-0.02, -0.08, 0.3], "O 129": [0.0, 0.11, 0.23], "O 132": [-0.09, 0.01, 0.29], "O 133": [0.12, -0.05, 0.19], "O 135": [0.1, -0.04, 0.23], "Ge 138": [0.1, -0.06, 0.27], "Ge 140": [-0.03, 0.12, 0.28], "Ge 142": [0.08, -0.12, 0.29], "Ge 143": [-0.1, 0.12, 0.3], "F 144": [-1.2, -0.87, 4.22], "F 146": [-0.2, -0.14, 2.34], "F 150": [-0.2, 0.05, 0.23], "F 152": [-0.03, -0.22, 0.24], "F 153": [0.06, 0.3, 0.23], "F 155": [0.33, -0.04, 0.24]}}, "run_times": ["r²SCAN relaxation in VASP (156 atoms): 876 s on 32 vCPUs (AMD EPYC).", "single point in VASP (r²SCAN), 6 runs (153 to 156 atoms): 166 to 1,259 s each on 32 vCPUs (AMD EPYC, Intel Xeon).", "single points of a free atom or molecule in VASP, in several spin states (r²SCAN), 3 runs (2 to 3 atoms): 56 to 88 s each on 16 vCPUs (AMD EPYC).", "a leg of a r²SCAN trajectory in VASP, 9 runs (156 atoms): 1,054 to 4,753 s each on 32 vCPUs (AMD EPYC, Intel Xeon).", "single points in VASP (r²SCAN, r²SCAN+rVV10, PBEsol, RPBE), 2 runs (154 to 156 atoms): 251 to 1,043 s each on 32 vCPUs (AMD EPYC).", "single points of a free atom or molecule in VASP, in several spin states (r²SCAN, r²SCAN+rVV10, PBEsol, RPBE) (2 atoms): 94 s on 16 vCPUs (Intel Xeon).", "r²SCAN single point in VASP, with Bader's charges by critic2 (156 atoms): 171 s on 32 vCPUs (AMD EPYC).", "single points in VASP (r²SCAN, HSE06), 2 runs (154 to 156 atoms): 1,412 to 3,829 s each on 32 vCPUs (AMD EPYC, Intel Xeon).", "single points of a free atom or molecule in VASP, in several spin states (r²SCAN, HSE06) (2 atoms): 88 s on 16 vCPUs (Intel Xeon)."]}